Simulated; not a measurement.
{"formula": "Sr2ZnBiN", "space_group": "P2_1/m", "property": "surface energy and band edges", "of": {"face": "(1 0 -1)", "termination": "Bi, with Sr at 1.01 Å beneath it as cut"}, "method": {"name": "r²SCAN+rVV10 on a slab, with HSE06 for the band edges that are marked so", "program": "dft", "known_error": "In our tests on ten faces, ionisation energies were on average 0.4 eV off in HSE06 and 0.8 in r²SCAN, and up to 1.1 and 1.7 too low (MgO), and seven faces' affinities 0.3 and 0.4 eV off on average, and up to 0.9 and 1.2; the surface energy is untested."}, "notes": ["The band edges given are the crystal's own.", "The surface stress is rough: in our test on one face of a metal, it went from 0.8 to 1.9 N/m with the mesh and the thickness.", "The cut breaks 15.0 Sr–Bi (3.48 to 3.52 Å) bonds per nm², for the two new faces together.", "The slab is bare and stoichiometric. A learned potential (PET-OMat) chose its cut and starting positions, from which r²SCAN+rVV10 relaxed it, with its middle held. A reconstruction may have been missed.", "The remaining notes are on the crystal's structure and ground state.", "Without spin–orbit coupling, the gap in r²SCAN+rVV10 of a compound of Pb, Bi or Po can be far wider than the real one, as it is in PbTe and Bi₂Te₃.", "With spin–orbit coupling a gap in r²SCAN+rVV10 is usually too narrow, so it needn't be nearer the real one than the gap without."], "caution": "Some of these results are doubtful; see the notes after them.", "values": {"surface_energy_J_per_m2": 0.78, "ionisation_energy_eV": 3.49, "electron_affinity_eV": 3.02, "ionisation_energy_hse06_eV": 3.49, "electron_affinity_hse06_eV": 2.77, "work_function_eV": 3.25, "gap_at_face_eV": 0.0, "tensile_surface_stress_averaged_over_directions_N_per_m": 0.2, "outer_atoms_move_out_from_slab_middle_A": {"Bi": -0.02}}, "structure": {"cell": {"a": 7.15, "b": 4.231, "c": 8.881, "beta": 108.7}, "sites": [["Sr", "2e", 0.1925, 0.25, 0.3654], ["Sr", "2e", 0.1936, 0.25, 0.969], ["Zn", "2e", 0.555, 0.25, 0.7622], ["Bi", "2e", 0.686, 0.25, 0.303], ["N", "2e", 0.834, 0.25, 0.8332]], "relaxed_in": "r²SCAN+rVV10", "starting_structure": "a guess, made by putting other elements into another crystal's structure, and relaxing or resizing it with learned potentials", "slab": {"atoms": 30, "thickness_A": 19.1, "surface_cell": {"a": 4.23, "b": 9.45, "gamma": 90.0}}}, "ground_state": {"method": "r²SCAN+rVV10", "program": "dft", "energy_above_hull_meV_per_atom": 0, "magnetic_order": "none"}, "notes_on_the_results": {"notes": ["The face has states of its own at the Fermi level. Moments or a larger reconstruction could open a gap and lower the energy.", "HSE06 was run on a mesh that is coarse for a slab with no gap, so its band edges are less sure.", "The values leave out spin–orbit coupling, which takes the crystal's gap from 0.46 to 0.36 eV, and can move both band edges."]}, "run_times": {"this_property": ["The learned potential PET-OMat, first guess at the structure, which DFT may not use (10 atoms): 13 s on 4 vCPUs (AMD EPYC).", "The learned potential PET-OMat, screening and relaxations of candidate slabs, 3 runs (at most 128 atoms): from 46 s (1 face) to 4.8 min (14 faces) on 16 vCPUs (AMD EPYC), summing to 6.5 min.", "r²SCAN+rVV10 relaxation in a fixed cell, 7 runs (cell with vacuum): from 16 s (20 atoms, 18 k-points, 4 steps) to 44 s (30 atoms, 36 k-points, 4 steps) on 16 vCPUs (AMD EPYC), summing to 3.2 min.", "r²SCAN+rVV10 single point, 8 runs: from 11 s (20 atoms, 15 k-points, cell with vacuum) to 51 s (30 atoms, 78 k-points, cell with vacuum) on 16 vCPUs (AMD EPYC), summing to 3.3 min.", "r²SCAN+rVV10 single point, 4 runs: from 15 s (10 atoms, 140 k-points) to 22 s (20 atoms, 12 k-points, cell with vacuum) on 4 vCPUs (AMD EPYC), summing to 73 s.", "r²SCAN+rVV10 single point with band energies, 3 runs (30 atoms, cell with vacuum): from 38 s (28 k-points, bands at 26 k-points) to 73 s (78 k-points, bands at 21 k-points) on 16 vCPUs (AMD EPYC), summing to 2.5 min.", "r²SCAN+rVV10 single point with band energies, 2 runs (10 atoms, bands at 1 k-point): 12 s (60 k-points) and 12 s (72 k-points) on 4 vCPUs (AMD EPYC).", "HSE06 single point with band energies (10 atoms, 60 k-points, bands at 1 k-point): 19 s on 16 vCPUs (AMD EPYC).", "HSE06 single point, 3 runs (20 atoms, cell with vacuum): from 34 s (8 k-points) to 55 s (15 k-points) on 16 vCPUs (AMD EPYC), summing to 2.2 min.", "Together these used 4.9 vCPU-hours.", "These runs were for 3 cuts of its faces together."]}}